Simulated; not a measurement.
{"formula": "Mg7Au2Ga", "space_group": "P3m1", "property": "electric field gradients and quadrupole couplings", "method": {"name": "r²SCAN", "program": "dft", "known_error": "These runs use's own PAW data, which differ from the ground state's."}, "notes": ["The gradients are for atoms at rest. Vzz is the tensor's principal value of largest size. A coupling is the size of eQVzz/h, for the isotope's tabulated quadrupole moment Q (Stone, IAEA, INDC(NDS)-0833, 2021). A site's number counts its element's sites in the structure's order.", "Spin–orbit coupling is left out, which can move the gradients at and beside Au. In our tests it moved some heavy elements' by next to nothing, and Bi's in Bi₂Se₃ by over half."], "caution": "Some of these results are doubtful; see the notes after them.", "values": {"sites": {"Mg1": {"Vzz_1e21_V_per_m2": -1.23, "asymmetry": 0.0, "isotope": "25Mg", "quadrupole_coupling_size_MHz": 5.94, "highest_NQR_line_MHz": 1.78}, "Mg2": {"Vzz_1e21_V_per_m2": -0.19, "asymmetry": 0.0, "isotope": "25Mg", "quadrupole_coupling_size_MHz": 0.903, "highest_NQR_line_MHz": 0.271}, "Mg3": {"Vzz_1e21_V_per_m2": -1.33, "asymmetry": 0.0, "isotope": "25Mg", "quadrupole_coupling_size_MHz": 6.41, "highest_NQR_line_MHz": 1.92}, "Mg4": {"Vzz_1e21_V_per_m2": 0.88, "asymmetry": 0.0, "isotope": "25Mg", "quadrupole_coupling_size_MHz": 4.23, "highest_NQR_line_MHz": 1.27}, "Mg5": {"Vzz_1e21_V_per_m2": 0.03}, "Mg6": {"Vzz_1e21_V_per_m2": 2.28, "asymmetry": 0.0, "isotope": "25Mg", "quadrupole_coupling_size_MHz": 11.0, "highest_NQR_line_MHz": 3.3}, "Mg7": {"Vzz_1e21_V_per_m2": 0.53, "asymmetry": 0.0, "isotope": "25Mg", "quadrupole_coupling_size_MHz": 2.57, "highest_NQR_line_MHz": 0.77}, "Au1": {"Vzz_1e21_V_per_m2": -10.2, "asymmetry": 0.0, "Vzz_axis": "along c (towards a neighbouring Mg)", "isotope": "197Au", "quadrupole_coupling_size_MHz": 134, "highest_NQR_line_MHz": 67.2}, "Au2": {"Vzz_1e21_V_per_m2": 4.85, "asymmetry": 0.0, "Vzz_axis": "along c (towards a neighbouring Mg)", "isotope": "197Au", "quadrupole_coupling_size_MHz": 64.1, "highest_NQR_line_MHz": 32.1}, "Ga": {"Vzz_1e21_V_per_m2": 3.94, "asymmetry": 0.0, "isotope": "69Ga", "quadrupole_coupling_size_MHz": 16.3, "highest_NQR_line_MHz": 8.14}}}, "structure": {"cell": {"a": 4.607, "c": 11.297}, "sites": [["Mg", "1a", 0, 0, 0], ["Mg", "1a", 0, 0, 0.2574], ["Mg", "1a", 0, 0, 0.5273], ["Mg", "1b", "1/3", "2/3", 0.366], ["Mg", "1b", "1/3", "2/3", 0.8513], ["Mg", "1c", "2/3", "1/3", 0.1431], ["Mg", "1c", "2/3", "1/3", 0.6869], ["Au", "1a", 0, 0, 0.7642], ["Au", "1b", "1/3", "2/3", 0.1087], ["Ga", "1c", "2/3", "1/3", 0.4226]], "relaxed_in": "r²SCAN", "starting_structure": "a calculated one from the Alexandria database"}, "ground_state": {"method": "r²SCAN", "program": "dft", "energy_above_hull_meV_per_atom": 56, "magnetic_order": "none"}, "notes_on_the_results": {"notes": ["At Au2, a coarser mesh of k-points changes the gradient by 9%.", "By Löwdin's projections in the DFT code, Au1's d orbitals hold 9.85 electrons, and dxy + dx²−y² − (dxz + dyz)/2 − dz² is +0.01, with z along the axis of Vzz; Au2's d orbitals hold 9.82 electrons, and dxy + dx²−y² − (dxz + dyz)/2 − dz² is −0.01, with z along the axis of Vzz. These counts move charge from anions to cations, so they compare only between sites with like neighbours, and to about 0.03 electron. A positive imbalance makes Vzz more positive, but uneven p orbitals, which aren't counted, often outweigh it.", "The gradient at Au1 and Au2 is less sure than the known error says. Those of linear gold(I) were 11 to 38% too small, and those of square-planar gold(III) up to 1.9 mm/s off, most of all where the measured one is near zero.", "At Mg1, Mg2, Mg3, Mg4, Mg5, Mg6, Mg7 and Ga, a coarser mesh of k-points may change the gradient by up to a quarter, or by 0.04 × 10²¹ V/m² where it is small.", "At Mg5 the asymmetry comes out as 0.00, and 25Mg's coupling and highest NQR line as 0.134 and 0.04 MHz. Only Vzz is given as a value, and it shows only that the gradient is near zero, since in a metal so small a one may be mostly the k-mesh's noise."]}, "run_times": {"this_property": ["r²SCAN single point with electric field gradients (10 atoms, 1,944 k-points): 94 s on 4 vCPUs (Intel Xeon).", "r²SCAN single point with electric field gradients on a coarser k-mesh as a check (10 atoms, 1,125 k-points): 2.0 min on 4 vCPUs (Intel Xeon).", "r²SCAN single point (10 atoms, 605 k-points): 41 s on 4 vCPUs (AMD EPYC).", "Together these used 17 vCPU-minutes."]}}